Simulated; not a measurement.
{"material": "Ho on AlP(110)", "family": "semiconductors under one contact", "design": {"semiconductor": "AlP", "face": "(110)", "contact": "Ho"}, "name": "Ho on AlP(110)", "semiconductor": "AlP", "semiconductor_face": "(110)", "contact": "Ho", "contact_structure": "hcp", "contact_space_group": "P6_3/mmc", "spin": "none, so any magnetic order is left out", "terminating_element": null, "segregated_element": null, "method": "Periodic cells of alternating semiconductor and contact, each with two interfaces and its own orientation of the contact, which takes the strain. The learned potential PET-MAD chose each cell's endings and arrangement. Our DFT code then relaxed all but the semiconductor's middle in r²SCAN (PAW, 480 eV). A barrier joins r²SCAN's Fermi level to the bulk's HSE06 band edges through the electrostatic potential in that middle, with spin–orbit coupling in the valence edge. It and the interface energy are means of the cell's two interfaces. The interface energy is against the bulk semiconductor and the strained contact, whose strain energy is the learned potential's, at the chemical potentials given, which are in the middle of any range that is left free, and against the pure element for any added atoms. That with no reservoir has each cell at the potentials that favour it least, of those that the two crystals allow. A relaxation has settled once its forces are under 0.12 eV/Å and the next step promises under 0.03 eV, or once they are under 0.35 eV/Å and two steps have gained under 0.03 eV.", "check_against_measurements": {"summary": "The calculated electron barriers were compared with 84 published values, for cleanly laid metals and a few silicides on 16 semiconductors, and their difference between two semiconductors under one contact was 0.42 eV off (root mean square), or 0.38 eV without two partly finished cases. Diamond, SiC, GaN and ZnO were then set aside, as their barriers had been 0.6 to 1.2 eV off in separate checks of changing the contact, and on the other eleven it was 0.30 eV off, against 0.58 eV for predicting none, with barriers that were 0.16 eV too low on average, and nearly 0.4 eV on ZnS, ZnTe and CdTe. The difference between two contacts on one III–V crystal was worse than predicting none, and so was that between two nitrides or other such compounds on Si or Ge. On Ge, counting a later comparison, six of the seven contacts that were calculated under 0.35 eV measure 0.49 to 0.60. The ordered alloys, InAs, GaSb, AlSb, AlP, BP, BAs, BeTe, CdSe, the polar faces of CdS, compound contacts on any of these but Si and Ge, hole barriers, interface energies and the effect of changing the face are unchecked.", "properties": {"electron barrier": {"bar": "missed, with an error in a change of 0.42 eV, against a bar of 0.40 and 1.50 for predicting no change, once two partly finished cases are counted", "least_change_taken_as_resolved": "0.45 eV"}}, "failed": {"a barrier's change between two contacts on one III–V crystal": "an error in a change of 0.22 eV, against a bar of 0.40 and 0.17 for predicting no change", "a barrier's change between two nitrides or other such compounds on Si or Ge": "an error in a change of 0.36 eV, against a bar of 0.40 and 0.26 for predicting no change"}}, "known_limit": "Where our DFT code holds a lanthanide's 4f shell in the core, it uses pslibrary's PAW files with an added f projector. That projector was set by agreement with VASP, so a repeat in VASP isn't wholly independent.", "notes": ["the 4f electrons of Ho are held in the core, as for a trivalent atom", "every interface is clean and at 0 K; the search lets the outer 3 to 4 Å of each crystal mix, which for a reactive metal can take up most or all of the contact, as that may be only 11 Å thick", "the search is short and can miss the lowest arrangement, and the barriers have no image lowering or band bending", "the k-mesh is shifted to leave out the zone's centre, so states at a band's very edge aren't sampled; a negative barrier means that the Fermi level lies in the band, and its size is rough", "VASP supplied the band edges' small steps from the k-mesh to the true extrema, and the spin–orbit shift", "the learned potential was given Y in place of Ho"], "caution": "Some of these results are doubtful; see the notes after them.", "electron_barrier_eV": 0.39, "hole_barrier_eV": 1.86, "hse06_band_gap_eV": 2.26, "interface_energy_J_per_m2": -1.18, "interface_energy_with_no_reservoir_J_per_m2": -0.84, "values_are": "means over the cells", "cells_without_a_result": 0, "barrier_standard_error_eV": 0.14, "barrier_standard_error_is": "from the 0.14 eV by which such a contact's cells usually scatter", "chemical_potentials_against_the_elements_eV": {"Al": -0.75, "P": -0.75, "Ho": 0.0}, "cells": [{"contact_face": "(10-10)", "contact_strains_percent": [6.5, -0.9], "area_angstrom2": 105.9, "formula": "Al65Ho43P71", "electron_barrier_eV": 0.39, "hole_barrier_eV": 1.86, "interface_energy_J_per_m2": -1.18, "rough_electron_barriers_at_the_semiconductors_upper_and_lower_faces_from_the_field_in_its_middle_eV": [0.34, 0.45], "k_mesh": [4, 2, 1], "largest_force_eV_per_angstrom": 0.109, "relaxation_settled": true, "thickest_mixed_layer_angstrom": 2.6, "contact_atoms": 43, "contact_atoms_over_3.6_angstrom_from_the_semiconductors": 12, "structure_from_the_learned_potential": {"lattice_angstrom": [[3.869, 5.472, 0.0], [-11.608, 10.944, 0.0], [0.208, 3.035, 38.799]], "species": ["Ho", "Ho", "Ho", "Ho", "Ho", "Ho", "Ho", "Ho", "Ho", "Ho", "P", "P", "P", "P", "Ho", "Ho", "P", "Al", "Ho", "Al", "Ho", "Ho", "Ho", "Ho", "Al", "Al", "P", "Al", "P", "Al", "Al", "P", "P", "P", "P", "P", "P", "Al", "P", "P", "Al", "Al", "Al", "Al", "Al", "Al", "Al", "Al", "Al", "P", "P", "P", "P", "P", "Al", "P", "Al", "P", "Al", "P", "Al", "P", "Al", "P", "Al", "P", "Al", "P", "Al", "P", "Al", "P", "Al", "P", "Al", "P", "Al", "P", "Al", "P", "Al", "P", "Al", "P", "Al", "P", "Al", "P", "Al", "P", "Al", "P", "Al", "P", "Al", "P", "Al", "P", "Al", "P", "Al", "P", "Al", "P", "Al", "P", "Al", "P", "Al", "P", "Al", "P", "Al", "P", "Al", "P", "Al", "P", "Al", "P", "Al", "P", "Al", "P", "P", "P", "P", "P", "P", "Al", "Al", "Al", "Al", "Al", "Al", "Al", "Al", "P", "P", "Al", "Al", "P", "P", "P", "Al", "Ho", "P", "Ho", "Ho", "Al", "Ho", "P", "Ho", "Ho", "P", "Al", "P", "P", "P", "Ho", "Ho", "Ho", "Ho", "Ho", "Ho", "Ho", "Ho", "Ho", "Ho", "Ho", "Ho", "Ho", "Ho", "Ho", "Ho", "Ho", "Ho", "Ho", "Ho"], "cartesian_positions_angstrom": [[-4.269, 9.216, -17.874], [-7.434, 15.502, -17.892], [-2.734, 6.069, -17.84], [-5.81, 12.498, -17.636], [-1.13, 2.511, -17.58], [-0.795, 8.806, -16.791], [0.63, 5.495, -16.77], [-2.384, 11.838, -16.626], [-9.596, 12.636, -16.256], [-7.395, 9.595, -16.183], [3.248, 5.67, -15.587], [-3.856, 5.577, -15.428], [-7.094, 12.185, -15.202], [0.091, 3.421, -15.185], [-3.812, 8.137, -14.494], [-6.674, 14.755, -14.346], [-6.644, 7.627, -14.08], [-0.695, 7.358, -14.206], [-1.989, 4.508, -13.741], [-8.546, 11.685, -13.333], [-1.628, 10.614, -13.337], [1.447, 5.127, -13.425], [-5.071, 11.49, -13.583], [0.236, 1.583, -13.19], [-9.247, 13.675, -11.494], [-5.955, 8.364, -11.869], [-3.819, 9.518, -11.852], [-1.838, 7.83, -11.8], [-7.697, 15.455, -11.742], [-5.703, 13.886, -11.666], [-2.151, 2.318, -11.574], [-7.689, 10.004, -11.721], [-0.052, 3.841, -11.519], [-3.838, 3.963, -11.567], [-5.823, 6.865, -9.92], [-5.727, 12.432, -9.733], [-9.615, 12.412, -9.546], [-3.871, 10.92, -9.816], [-1.94, 6.737, -9.704], [1.849, 6.709, -9.506], [-3.901, 5.421, -9.706], [-0.048, 5.275, -9.607], [-7.694, 16.509, -9.597], [-7.677, 11.078, -9.627], [-5.792, 8.187, -7.848], [-2.004, 2.712, -7.656], [-1.947, 8.177, -7.785], [-5.733, 13.715, -7.726], [-9.648, 13.747, -7.622], [-3.865, 9.575, -7.848], [-7.679, 15.069, -7.727], [-7.674, 9.609, -7.769], [-3.918, 4.108, -7.737], [-0.05, 4.037, -7.635], [-7.698, 10.942, -5.794], [-5.771, 12.314, -5.82], [-3.894, 5.474, -5.796], [-1.963, 6.849, -5.824], [-3.858, 10.922, -5.837], [-5.811, 6.853, -5.868], [-11.587, 10.958, -5.778], [-9.639, 12.3, -5.776], [-0.037, 5.479, -5.766], [1.917, 6.804, -5.766], [-5.804, 13.68, -3.869], [-7.738, 9.576, -3.869], [-1.935, 8.208, -3.869], [-3.869, 4.104, -3.869], [-5.804, 8.208, -3.869], [-3.869, 9.576, -3.869], [-9.673, 13.68, -3.869], [-7.738, 15.048, -3.869], [-1.935, 2.736, -3.869], [0.0, 4.104, -3.869], [-7.738, 10.944, -1.935], [-5.804, 12.312, -1.935], [-3.869, 5.472, -1.935], [-1.935, 6.84, -1.935], [-3.869, 10.944, -1.935], [-5.804, 6.84, -1.935], [-11.608, 10.944, -1.935], [-9.673, 12.312, -1.935], [0.0, 5.472, -1.935], [1.935, 6.84, -1.935], [-5.804, 13.68, 0.0], [-7.738, 9.576, 0.0], [-1.935, 8.208, 0.0], [-3.869, 4.104, 0.0], [-5.804, 8.208, 0.0], [-3.869, 9.576, 0.0], [-9.673, 13.68, 0.0], [-7.738, 15.048, 0.0], [-1.935, 2.736, 0.0], [0.0, 4.104, 0.0], [-7.738, 10.944, 1.935], [-5.804, 12.312, 1.935], [-3.869, 5.472, 1.935], [-1.935, 6.84, 1.935], [-3.869, 10.944, 1.935], [-5.804, 6.84, 1.935], [-11.608, 10.944, 1.935], [-9.673, 12.312, 1.935], [0.0, 5.472, 1.935], [1.935, 6.84, 1.935], [-5.804, 13.68, 3.869], [-7.738, 9.576, 3.869], [-1.935, 8.208, 3.869], [-3.869, 4.104, 3.869], [-5.804, 8.208, 3.869], [-3.869, 9.576, 3.869], [-9.673, 13.68, 3.869], [-7.738, 15.048, 3.869], [-1.935, 2.736, 3.869], [0.0, 4.104, 3.869], [-7.763, 10.981, 5.721], [-5.794, 12.271, 5.798], [-3.886, 5.426, 5.833], [-1.96, 6.798, 5.795], [-3.829, 10.932, 5.822], [-5.779, 6.856, 5.848], [-11.601, 10.972, 5.758], [-9.679, 12.346, 5.811], [-0.02, 5.454, 5.819], [1.914, 6.842, 5.838], [-7.796, 9.563, 7.579], [-7.701, 15.066, 7.675], [-0.013, 4.093, 7.801], [-3.955, 4.044, 7.834], [-3.799, 9.626, 7.832], [-5.788, 8.323, 7.722], [-9.66, 13.768, 7.696], [-1.957, 2.712, 7.785], [-5.828, 13.599, 7.729], [-1.981, 8.064, 7.771], [-7.963, 10.812, 9.535], [-11.522, 11.079, 9.488], [-4.331, 5.637, 9.633], [-9.616, 12.513, 9.679], [-2.009, 6.568, 9.672], [0.059, 5.415, 9.789], [-3.777, 10.954, 9.893], [-5.878, 12.234, 9.783], [1.944, 6.879, 9.816], [-5.962, 7.348, 9.866], [-8.997, 8.83, 10.959], [-2.537, 3.939, 11.17], [-7.177, 15.454, 11.5], [-2.856, 8.292, 11.548], [-6.15, 9.65, 11.774], [0.87, 1.81, 11.849], [-7.743, 12.893, 11.991], [0.027, 4.208, 11.982], [-5.734, 6.128, 12.434], [2.148, 5.785, 12.503], [-8.108, 7.956, 12.977], [-0.215, 7.873, 13.061], [-4.574, 8.424, 13.753], [-3.588, 4.699, 13.741], [-7.208, 11.113, 13.912], [-9.826, 10.308, 13.96], [-0.993, 5.533, 14.539], [-4.625, 11.333, 14.626], [0.716, 2.586, 14.654], [-2.133, 9.002, 14.997], [-6.781, 8.837, 15.415], [-4.33, 6.384, 15.829], [1.081, 8.312, 15.827], [-7.579, 12.859, 15.976], [2.54, 5.175, 16.026], [-1.612, 7.269, 18.017], [-3.269, 10.764, 17.846], [-5.004, 13.862, 18.064], [-10.247, 11.6, 17.743], [-0.192, 3.942, 17.902], [-3.656, 4.636, 18.916], [-5.235, 7.97, 18.898], [-6.839, 11.135, 19.068], [-8.367, 14.375, 19.19], [1.707, 6.638, 19.077]]}, "structure_relaxed_in_r2scan": {"lattice_angstrom": [[3.869, 5.472, 0.0], [-11.608, 10.944, 0.0], [0.29, 3.127, 38.462]], "species": ["Ho", "Ho", "Ho", "Ho", "Ho", "Ho", "Ho", "Ho", "Ho", "Ho", "P", "P", "P", "P", "Ho", "Ho", "P", "Al", "Ho", "Al", "Ho", "Ho", "Ho", "Ho", "Al", "Al", "P", "Al", "P", "Al", "Al", "P", "P", "P", "P", "P", "P", "Al", "P", "P", "Al", "Al", "Al", "Al", "Al", "Al", "Al", "Al", "Al", "P", "P", "P", "P", "P", "Al", "P", "Al", "P", "Al", "P", "Al", "P", "Al", "P", "Al", "P", "Al", "P", "Al", "P", "Al", "P", "Al", "P", "Al", "P", "Al", "P", "Al", "P", "Al", "P", "Al", "P", "Al", "P", "Al", "P", "Al", "P", "Al", "P", "Al", "P", "Al", "P", "Al", "P", "Al", "P", "Al", "P", "Al", "P", "Al", "P", "Al", "P", "Al", "P", "Al", "P", "Al", "P", "Al", "P", "Al", "P", "Al", "P", "Al", "P", "Al", "P", "P", "P", "P", "P", "P", "Al", "Al", "Al", "Al", "Al", "Al", "Al", "Al", "P", "P", "Al", "Al", "P", "P", "P", "Al", "Ho", "P", "Ho", "Ho", "Al", "Ho", "P", "Ho", "Ho", "P", "Al", "P", "P", "P", "Ho", "Ho", "Ho", "Ho", "Ho", "Ho", "Ho", "Ho", "Ho", "Ho", "Ho", "Ho", "Ho", "Ho", "Ho", "Ho", "Ho", "Ho", "Ho", "Ho"], "cartesian_positions_angstrom": [[-4.341, 9.185, -17.844], [-7.478, 15.293, -17.814], [-2.754, 6.164, -17.7], [-5.815, 12.382, -17.453], [-1.18, 2.478, -17.399], [-0.807, 8.837, -16.741], [0.574, 5.511, -16.74], [-2.438, 11.749, -16.534], [-9.72, 12.498, -16.164], [-7.497, 9.452, -16.067], [3.156, 5.617, -15.588], [-3.906, 5.584, -15.355], [-7.238, 12.088, -15.135], [0.082, 3.481, -15.157], [-3.734, 8.18, -14.539], [-6.915, 14.654, -14.325], [-6.496, 7.616, -14.051], [-0.635, 7.398, -14.157], [-1.984, 4.578, -13.742], [-8.626, 11.472, -13.289], [-1.598, 10.656, -13.25], [1.413, 5.142, -13.42], [-4.976, 11.642, -13.756], [0.167, 1.569, -13.311], [-9.328, 13.632, -11.548], [-5.919, 8.389, -11.872], [-3.851, 9.626, -11.907], [-1.882, 7.896, -11.831], [-7.747, 15.414, -11.73], [-5.737, 13.86, -11.675], [-2.083, 2.324, -11.543], [-7.722, 9.919, -11.629], [-0.046, 3.802, -11.523], [-3.791, 3.958, -11.554], [-5.786, 6.88, -9.927], [-5.728, 12.437, -9.722], [-9.607, 12.393, -9.558], [-3.852, 10.966, -9.855], [-1.921, 6.768, -9.733], [1.865, 6.693, -9.496], [-3.867, 5.438, -9.718], [-0.041, 5.29, -9.654], [-7.689, 16.491, -9.623], [-7.661, 11.07, -9.607], [-5.772, 8.193, -7.868], [-1.993, 2.712, -7.677], [-1.934, 8.189, -7.81], [-5.727, 13.712, -7.735], [-9.643, 13.739, -7.653], [-3.849, 9.594, -7.877], [-7.675, 15.065, -7.728], [-7.665, 9.606, -7.747], [-3.898, 4.119, -7.744], [-0.042, 4.047, -7.664], [-7.692, 10.948, -5.799], [-5.763, 12.319, -5.812], [-3.884, 5.478, -5.808], [-1.954, 6.86, -5.828], [-3.848, 10.92, -5.86], [-5.801, 6.862, -5.867], [-11.586, 10.957, -5.796], [-9.638, 12.307, -5.778], [-0.032, 5.478, -5.789], [1.922, 6.813, -5.764], [-5.804, 13.68, -3.869], [-7.738, 9.576, -3.869], [-1.935, 8.208, -3.869], [-3.869, 4.104, -3.869], [-5.804, 8.208, -3.869], [-3.869, 9.576, -3.869], [-9.673, 13.68, -3.869], [-7.738, 15.048, -3.869], [-1.935, 2.736, -3.869], [0.0, 4.104, -3.869], [-7.738, 10.944, -1.935], [-5.804, 12.312, -1.935], [-3.869, 5.472, -1.935], [-1.935, 6.84, -1.935], [-3.869, 10.944, -1.935], [-5.804, 6.84, -1.935], [-11.608, 10.944, -1.935], [-9.673, 12.312, -1.935], [0.0, 5.472, -1.935], [1.935, 6.84, -1.935], [-5.804, 13.68, 0.0], [-7.738, 9.576, 0.0], [-1.935, 8.208, 0.0], [-3.869, 4.104, 0.0], [-5.804, 8.208, 0.0], [-3.869, 9.576, 0.0], [-9.673, 13.68, 0.0], [-7.738, 15.048, 0.0], [-1.935, 2.736, 0.0], [0.0, 4.104, 0.0], [-7.738, 10.944, 1.935], [-5.804, 12.312, 1.935], [-3.869, 5.472, 1.935], [-1.935, 6.84, 1.935], [-3.869, 10.944, 1.935], [-5.804, 6.84, 1.935], [-11.608, 10.944, 1.935], [-9.673, 12.312, 1.935], [0.0, 5.472, 1.935], [1.935, 6.84, 1.935], [-5.804, 13.68, 3.869], [-7.738, 9.576, 3.869], [-1.935, 8.208, 3.869], [-3.869, 4.104, 3.869], [-5.804, 8.208, 3.869], [-3.869, 9.576, 3.869], [-9.673, 13.68, 3.869], [-7.738, 15.048, 3.869], [-1.935, 2.736, 3.869], [0.0, 4.104, 3.869], [-7.779, 10.97, 5.748], [-5.808, 12.27, 5.795], [-3.896, 5.428, 5.84], [-1.971, 6.808, 5.795], [-3.836, 10.933, 5.832], [-5.791, 6.87, 5.847], [-11.607, 10.964, 5.784], [-9.689, 12.352, 5.81], [-0.028, 5.461, 5.836], [1.915, 6.843, 5.83], [-7.826, 9.555, 7.609], [-7.709, 15.059, 7.705], [-0.037, 4.13, 7.822], [-3.963, 4.034, 7.796], [-3.822, 9.635, 7.82], [-5.801, 8.321, 7.755], [-9.687, 13.784, 7.703], [-1.955, 2.711, 7.79], [-5.852, 13.57, 7.754], [-1.999, 8.081, 7.783], [-8.001, 10.813, 9.568], [-11.531, 11.034, 9.565], [-4.313, 5.53, 9.662], [-9.678, 12.523, 9.68], [-2.084, 6.588, 9.662], [0.023, 5.502, 9.812], [-3.765, 10.952, 9.891], [-5.892, 12.201, 9.806], [1.955, 6.867, 9.798], [-5.935, 7.263, 9.847], [-9.005, 8.743, 11.026], [-2.429, 3.856, 11.208], [-7.111, 15.358, 11.541], [-2.741, 8.379, 11.569], [-6.103, 9.621, 11.754], [0.698, 2.136, 11.773], [-7.938, 12.867, 12.005], [0.011, 4.484, 12.017], [-5.64, 6.141, 12.452], [2.326, 5.659, 12.674], [-7.982, 7.886, 12.943], [-0.108, 7.852, 13.081], [-4.495, 8.424, 13.689], [-3.519, 4.664, 13.741], [-7.212, 11.082, 13.832], [-9.809, 10.142, 14.089], [-0.968, 5.581, 14.611], [-4.656, 11.306, 14.593], [0.739, 2.583, 14.604], [-2.046, 9.076, 14.921], [-6.72, 8.746, 15.337], [-4.147, 6.467, 15.738], [1.144, 8.284, 15.767], [-7.623, 12.853, 15.85], [2.554, 5.109, 16.063], [-1.543, 7.328, 17.946], [-3.067, 10.966, 17.662], [-5.061, 13.899, 17.878], [-10.204, 11.606, 17.621], [-0.239, 3.924, 17.827], [-3.59, 4.732, 18.751], [-5.08, 8.156, 18.691], [-6.828, 11.118, 18.871], [-8.345, 14.365, 19.07], [1.678, 6.578, 18.949]]}}], "notes_on_the_results": {"notes": ["in cell 1 the two interfaces together are rich in the semiconductor's anions, as the search could choose among a face's endings and add atoms; a real contact with fewer to draw on could have another barrier", "in its cell the two crystals have mixed, so the interface isn't abrupt: the barrier there is that of the mixed layer found, and not of the contact's own crystal and face, and the interface energy includes the heat of that reaction, as far as this thin cell and short search let it go", "the search could add or remove atoms at the chemical potentials given, as if from a reservoir, and the interface energy includes what that gained; had the two crystals been their only source, with pure elements left over, the same cells would give −0.84 J/m², or less if those elements reacted in turn"]}, "run_times": ["structure search with the learned potential PET-MAD (179 atoms): 732 s on 16 vCPUs (AMD EPYC).", "r²SCAN relaxation in our DFT code (179 atoms): 479 s on 16 vCPUs (Intel Xeon).", "r²SCAN single point in our DFT code (179 atoms): 643 s on 16 vCPUs (AMD EPYC)."]}